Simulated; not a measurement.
{"formula": "Sr2InGe", "space_group": "P2_1/m", "property": "plasma frequency and Fermi velocity", "method": {"name": "r²SCAN", "program": "The DFT code and BoltzTraP2 26.3.1", "known_error": "In our tests on 28 metals, its plasma frequencies missed the measured ones by 13% in the median and were mostly too high, most of all in the magnets Fe and FeSn, at 1.7 and 2.6 times the measured."}, "notes": ["BoltzTraP2 interpolated the bands from 568 irreducible k-points. The sums over the Fermi surface are at 300 K, without spin–orbit coupling. The plasma frequency is Drude's, unscreened. All electrons are taken to have one mean free path λ, which isn't calculated. Correlations that make electrons heavier are left out."], "values": {"plasma_frequency_eV": 2.02, "rms_fermi_velocity_1e5_m_per_s": 3.26, "resistivity_times_mean_free_path_1e-16_ohm_m2": 42.1, "lowest_plasma_frequency_eV": 1.1, "highest_plasma_frequency_eV": 2.68, "resistivity_times_mean_free_path_along_best_axis_1e-16_ohm_m2": 26.3, "resistivity_times_mean_free_path_along_worst_axis_1e-16_ohm_m2": 115}, "structure": {"cell": {"a": 6.501, "b": 4.459, "c": 9.428, "beta": 107.62}, "sites": [["Sr", "2e", 0.1958, 0.25, 0.4217], ["Sr", "2e", 0.7207, 0.25, 0.9384], ["In", "2e", 0.6385, 0.25, 0.2844], ["Ge", "2e", 0.148, 0.25, 0.7859]], "relaxed_in": "r²SCAN", "starting_structure": "a calculated one from the Alexandria database"}, "ground_state": {"method": "r²SCAN", "program": "dft", "energy_above_hull_meV_per_atom": 15, "magnetic_order": "none"}, "notes_on_the_results": {"notes": ["The plasma frequency is 2.68 eV at 16° from the normal to the ab plane, 1.97 along b and 1.10 at 16° from a, with a root mean square of 2.02. On their own k-mesh, these sums have 0.48 states per eV and atom at the Fermi level.", "The resistivity times λ is 26.3 × 10⁻¹⁶ Ω m² at 17° from the normal to the ab plane, 40.7 along b and 115 at 17° from a, with a harmonic mean of 42.1."]}, "run_times": {"this_property": ["r²SCAN single point with band energies, 5 runs (8 atoms, 168 k-points): from 10 s (bands at 88 k-points) to 35 s (bands at 320 k-points) on 16 vCPUs (AMD EPYC), summing to 2.0 min.", "BoltzTraP2, band interpolation and Boltzmann transport, 3 runs (8 atoms, 4 bands): from 3 s (88 irreducible k-points) to 3 s (568 irreducible k-points) on 4 vCPUs (AMD EPYC), summing to 9 s.", "Together these used 32 vCPU-minutes."]}}